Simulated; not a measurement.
{"formula": "Cs3TlMg2Br8", "space_group": "P-3m1", "property": "band gap", "method": {"name": "HSE06, without phonons or spin–orbit coupling, but for the values that name the coupling", "program": "dft", "known_error": "In our tests on ten halides of Tl or Pb, HSE06 without spin–orbit coupling missed the measured gap by 0.3 eV on average, either way."}, "notes": ["The change that spin–orbit coupling makes to the gap is from HSE06 made self-consistent with it.", "In our tests on five halides of Tl or Pb, HSE06's gap with the coupling was 0.4 to 1.0 eV narrower than the measured one."], "values": {"band_gap_eV": 4.91, "gap_type": "indirect", "valence_top_at": "K", "conduction_bottom_at": "A", "least_direct_gap_eV": 5.0, "least_direct_gap_at": "M", "band_gap_with_spin_orbit_eV": 4.48, "least_direct_gap_with_spin_orbit_eV": 4.7}, "structure": {"cell": {"a": 7.869, "c": 10.238}, "sites": [["Cs", "1a", 0, 0, 0], ["Cs", "2d", "1/3", "2/3", 0.3882], ["Tl", "1b", 0, 0, 0.5], ["Mg", "2d", "1/3", "2/3", 0.815], ["Br", "2d", "1/3", "2/3", 0.0522], ["Br", "6i", 0.1694, 0.8306, 0.7072]], "relaxed_in": "r²SCAN+rVV10", "starting_structure": "a calculated one from the Alexandria database"}, "ground_state": {"method": "r²SCAN+rVV10", "program": "dft", "energy_above_hull_meV_per_atom": 78, "band_gap_eV": 4.48, "band_gap_with_spin_orbit_eV": 4.02, "magnetic_order": "none"}, "run_times": {"this_property": ["HSE06 single point with band energies, 2 runs (14 atoms, bands at 3 k-points): 18 s (9 k-points) and 21 s (18 k-points) on 16 vCPUs (Intel Xeon).", "HSE06+SOC single point with band energies (14 atoms, 9 k-points, bands at 3 k-points): 97 s on 32 vCPUs (Intel Xeon).", "Together these used 62 vCPU-minutes."]}}